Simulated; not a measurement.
{"formula": "LiInNpBr6", "space_group": "P-31c", "property": "band gap", "method": {"name": "HSE06, without phonons or spin–orbit coupling", "program": "dft", "known_error": "We have no test on such magnets, and in our tests on four magnetic dioxides of actinides HSE06 missed the measured gap by 0.3 eV on average."}, "notes": ["HSE06's band edges were sought on its k-mesh, at points where the ground state's bands lie at or near their edges, and where its own levels pointed to a narrower gap. So a place that symmetry doesn't fix is usually taken from those bands, and is only rough.", "Spin–orbit coupling, which is left out, splits a partly filled f shell, and may change this gap markedly.", "Coordinates of k are in the reciprocal axes of the conventional cell.", "The remaining notes are on the crystal's structure and ground state.", "A partly filled 5f shell has several states in r²SCAN, and a calculation can end in one that is up to 0.1 eV per atom above the lowest, with another gap and another ranking of the magnetic orders.", "The ground state's moments on neptunium are the spins alone, without the orbital moments that spin–orbit coupling brings. The real moments on neptunium, and their order, may be quite different, or they may vanish.", "r²SCAN puts the filled 5f levels of neptunium too high and the empty ones too low, so the real gap may be much wider than r²SCAN's, as it was by 1.5 to 2 eV in our tests of three dioxides.", "r²SCAN+rVV10 can choose the wrong magnetic order, or give one to a crystal that really has none."], "caution": "The crystal's structure or ground state is in some doubt; see the notes after the results.", "structure": {"cell": {"a": 7.07, "c": 13.732}, "sites": [["Li", "2c", "1/3", "2/3", 0.25], ["In", "2b", 0, 0, 0], ["Np", "2d", "2/3", "1/3", 0.25], ["Br", "12i", -0.0036, 0.3631, 0.6345]], "relaxed_in": "r²SCAN+rVV10", "starting_structure": "a calculated one from the Alexandria database"}, "values": {"band_gap_eV": 1.45, "gap_type": "indirect", "valence_top_at": "Γ", "conduction_bottom_at": "near k = (0.67, −0.33, 0.33)", "least_direct_gap_eV": 1.57, "least_direct_gap_at": "Γ", "band_gap_with_spin_orbit_eV": null}, "ground_state": {"method": "r²SCAN+rVV10", "program": "dft", "energy_above_hull_meV_per_atom": 107, "band_gap_eV": 0.76, "band_gap_with_spin_orbit_eV": 0.72, "magnetic_order": "antiferromagnetic", "kind_of_order_is_decided_in_this_method": false}, "notes_on_the_results": {"notes": ["HSE06 with spin–orbit coupling isn't set up here for magnets. The change that the coupling makes in r²SCAN+rVV10 would leave a gap of 1.40 eV, but what it does to this partly filled shell there needn't hold in HSE06.", "The remaining notes are on the crystal's structure and ground state.", "The magnetic order is undecided, since the lowest states are too close to rank with confidence. The spins lie 7.1 Å or more apart and hardly couple, so they would be paramagnetic at all but the lowest temperatures.", "The gap depends on the order: in r²SCAN+rVV10 and on the same k-points, another state, with a net moment of 3.0 μB per formula unit, has a gap that is 0.08 eV narrower."]}, "run_times": {"this_property": ["HSE06 single point with band energies (18 atoms, 18 k-points, bands at 4 k-points, spin-polarised): 8.0 min on 16 vCPUs (Intel Xeon).", "HSE06 single point with band energies (18 atoms, 18 k-points, bands at 4 k-points, spin-polarised): 5.9 min on 32 vCPUs (Intel Xeon).", "PBEsol+U single point, 2 runs (18 atoms, 2×2×2 k-mesh, spin-polarised): 18 to 28 s each on 4 vCPUs (Intel Xeon).", "PBEsol+U search for the lowest filling of the orbitals (18 atoms, 2×2×2 k-mesh, spin-polarised, light settings): 68 s on 4 vCPUs (Intel Xeon).", "Together these used 5.4 vCPU-hours."]}}